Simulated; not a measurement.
{"formula": "Ta5Ge3", "space_group": "I4/mcm", "property": "Raman spectrum", "method": {"name": "harmonic modes at Γ, from force constants by perturbation theory in r²SCAN", "program": "The DFT code, with our own scripts for the modes and their symmetries", "known_error": "In our tests on 8 metals, half of 23 measured Raman lines were met within 2.1%, but three were 13 to 15% off."}, "notes": ["Only a few kinds of bond are examined in naming a mode's motion, so it may also stretch others.", "The lines' areas aren't calculated.", "The k-points can move a metal's low modes far: in our tests a denser mesh raised one by half in one metal, and made a large imaginary one real in another.", "The values leave out spin–orbit coupling."], "caution": "Some of these results are doubtful; see the notes after them.", "structure": {"cell": {"a": 10.106, "c": 5.16}, "sites": [["Ta", "4b", 0, 0.5, 0.25], ["Ta", "16k", 0.0745, 0.2231, 0], ["Ge", "4a", 0, 0, 0.25], ["Ge", "8h", 0.1667, 0.6667, 0]], "relaxed_in": "r²SCAN", "starting_structure": "a calculated one from the Materials Project"}, "values": {"lines_allowed_by_symmetry": 15, "strongest_line_cm-1": null, "strongest_line_percent_of_area": null, "strongest_line_efficiency_1e-9_per_cm_per_sr": null, "total_efficiency_1e-9_per_cm_per_sr": null, "lines": [{"frequency_cm-1": 70, "symmetry": "Eg", "kinetic_energy_and_motion": "Ta 77%, Ge 23%"}, {"frequency_cm-1": 88, "symmetry": "B1g", "kinetic_energy_and_motion": "Ta 79%, Ge 21%"}, {"frequency_cm-1": 103, "symmetry": "Eg", "kinetic_energy_and_motion": "Ta 97%"}, {"frequency_cm-1": 128, "symmetry": "Eg", "kinetic_energy_and_motion": "Ta 76%, Ge 24%"}, {"frequency_cm-1": 131, "symmetry": "A1g", "kinetic_energy_and_motion": "Ta 87%"}, {"frequency_cm-1": 140, "symmetry": "B1g", "kinetic_energy_and_motion": "Ta 95%"}, {"frequency_cm-1": 140, "symmetry": "B2g", "kinetic_energy_and_motion": "Ta 100%"}, {"frequency_cm-1": 146, "symmetry": "B2g", "kinetic_energy_and_motion": "Ta 94%"}, {"frequency_cm-1": 154, "symmetry": "A1g", "kinetic_energy_and_motion": "Ta 96%"}, {"frequency_cm-1": 172, "symmetry": "Eg", "kinetic_energy_and_motion": "Ge 60%, Ta 40%; stretches Ta–Ge"}, {"frequency_cm-1": 226, "symmetry": "B2g", "kinetic_energy_and_motion": "Ta 50%, Ge 50%"}, {"frequency_cm-1": 232, "symmetry": "Eg", "kinetic_energy_and_motion": "Ge 90%; stretches Ta–Ge"}, {"frequency_cm-1": 252, "symmetry": "B1g", "kinetic_energy_and_motion": "Ge 74%, Ta 26%; stretches Ta–Ge"}, {"frequency_cm-1": 262, "symmetry": "A1g", "kinetic_energy_and_motion": "Ge 84%, Ta 16%; stretches Ta–Ge"}, {"frequency_cm-1": 277, "symmetry": "B2g", "kinetic_energy_and_motion": "Ta 56%, Ge 44%; stretches Ta–Ge"}], "optical_modes_by_where_symmetry_allows_them": {"Raman": "3A1g + 3B1g + 4B2g + 5Eg", "infrared": "3A2u + 7Eu", "neither Raman nor infrared": "A1u + 4A2g + 2B1u + B2u"}}, "ground_state": {"method": "r²SCAN", "program": "dft", "energy_above_hull_meV_per_atom": 21, "magnetic_order": "none"}, "notes_on_the_results": {"notes": ["In r²SCAN the crystal has no gap, so any laser would be in resonance.", "A separate calculation of its harmonic spectrum, by frozen waves, found no imaginary mode at its own wavevectors.", "The remaining notes are on the crystal's structure and ground state.", "The crystal lies 21 meV per atom above another structure of this formula, one from our own calculations in space group I4/mcm too but with its atoms arranged differently.", "Spin–orbit coupling takes the ground state's density of states at the Fermi level from 0.41 to 0.32 per eV per atom."]}, "run_times": {"this_property": ["r²SCAN DFPT Γ-point phonons with their ground state (16 atoms, 360 k-points): 27 min on 16 vCPUs (AMD EPYC)."]}}